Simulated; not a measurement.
{"what": "Modifying a surface, as before an etch: added HCl, on aminated monoclinic HfO₂(001), with 3.8 bridging NH₂ and 3.8 bridging OH per nm²", "coverage": "6 HCl molecules in the cell, which is 5.7 per nm², or 3/2 for each (1×1) cell of the unreconstructed face", "series": "The coverage changes, through 1, 2, 4, 6 and 8 in the cell.", "method": "Plane-wave PAW DFT in our DFT code, with a smooth cutoff centred on 570 eV, a Γ-centred 2×2 mesh, a dipole correction, and Gaussian smearing of 0.02 eV, extrapolated to zero. Slabs and gases were relaxed in r²SCAN+rVV10. RPBE, rev-vdW-DF2 and HSE06 are single points on the r²SCAN+rVV10 structures and lattice, and of those only rev-vdW-DF2 has dispersion. The cell keeps the untreated lattice, so a modified layer can be strained. Energies have no zero-point, thermal or spin–orbit terms, and none is a barrier. Each slab's energy had a search for lower electronic states, spin-polarised ones included (a lighter one in HSE06). Each gas is the lowest of a few shapes, in each functional's own lowest spin, which needn't be the measured ground state.", "starting_surface": "Hf₃₂H₂₄N₈O₆₄, over 105.5 Å². The slab was cut from the bulk crystal, with 4 trilayers, of which the lowest is held. NH₃ was split on it, at places that were sought with the learned potential PET-MAD and ranked in r²SCAN+rVV10. Its back has the same ending, which is held too.", "search": "Basin hopping with short anneals, on the learned potentials PET-MAD-XS and PET-MAD-S (1.6), which have no spin, tried 13,469 structures, with the added atoms on the surface, in its bonds and beneath it. From the lowest, 400 more were tried on another learned potential. The lowest structures with other added elements were also tried here, first on a learned potential. The surface's own atoms could move, but none was added or lost. A structure didn't count if a molecule had come off (but for a hydride that hydrogen bonds hold), if two like added atoms had bonded, if one lay among the held atoms, or if it stood over 6 Å above the starting top. DFT calculated 20 of them and relaxed 15, with PET-MAD-S choosing the optimiser's steps. The lowest in this cell needn't be the real surface's form, nor one that it can reach.", "known_errors": "This surface's values haven't been checked against measurements. On elemental metals, r²SCAN+rVV10 overbound 14 measured adatoms by a mean 12% of their bonds (0.41 eV), and RPBE erred by 5%. Against nine measured enthalpies of reactions among main-group gases, the bare electronic energies were off by a mean 2% (0.16 eV) in r²SCAN+rVV10, 8% in RPBE, 5% in rev-vdW-DF2 and 2% in HSE06. Against four of tungsten's fluorides, which also lack spin–orbit coupling, r²SCAN+rVV10 overbound by a mean 7% (0.9 eV). Removal energies haven't been checked against measurements, and aren't etch rates. They can jump by several eV between coverages, with how well the hole heals. Of about 1,600 whose remaining atoms another calculation also reached, a fifth were over 10% lower with the rest in its lowest known form. RPBE's removal energies can be far below the others'. In one test each on Si, TiN and HfO₂, relaxing the slabs in RPBE at its own volume raised them by 1, 5 and 19% (up to 0.65 eV), which closed under a fifth of that difference. A second search, twice as hard and from another seed, ended over 0.05 eV a cell above or below the first in 3 of 78 plain overlayers, and in 33 of 76 rebuilt layers. Those 33 differed by a median 3% of the mean reaction energy (0.04 eV), and four by over 10%. On the same structures and one k-point, VASP differed from our DFT code by a mean 0.7% in both 173 reaction energies (0.01 eV) and 100 removal energies (0.03 eV). Lower structures can still have been missed. A rebuilt layer's shift of levels depends on the structure that its search ended in, which all the methods share. In 76 such layers a second search moved it by a mean 22% (0.24 eV) in r²SCAN+rVV10, and by up to 2 eV, with a change of sign. It moved 78 plain overlayers' shifts by a mean 4%, and seven of those by 0.05 to 0.5 eV.", "lowest_structure_in_r²SCAN+rVV10": "Back bonds broken in the cell: 5 (5 of them to the starting surface's bridging OH, NHₓ or F). Added atoms that lie beneath a neighbour, other than H on N, O or a halogen: 0. Still whole: 0 of the 6 HCl. Formed, and still on the surface: 3 NH₃ (3 bonded to an atom of the surface) and 1 NH₄⁺.", "reaction_energies_eV (negative is downhill)": [{"reaction": "HCl(g) → HCl(surface, split or whole)", "mean_from_the_starting_surface": {"r²SCAN+rVV10": -1.52, "RPBE": -0.77, "rev-vdW-DF2": -1.34, "HSE06": -1.19}, "methods_on_its_sign": "they agree", "mean_from_4_to_6_in_the_cell": {"r²SCAN+rVV10": -0.81, "RPBE": -0.2, "rev-vdW-DF2": -0.66, "HSE06": -0.52}}], "taking_off_an_atom": {"about": "The energy to take one atom of the surface into the gas, alone or with ligands from within 5 Å. PET-MAD-S ranked up to 12 unlike atoms that have enough within that reach, mostly with only their own and the nearest others, and DFT relaxed what the easiest of those left behind. That had no further search, so each value is an upper bound on its reaction's energy in this cell. A lone atom was taken from a modified site. Bonds and moves are net changes, since a like atom can drop into the hole. Only these products were tried.", "from_this_surface": [{"leaves_as": "HfCl₄(g)", "its_unpaired_electrons_in_r²SCAN+rVV10": 0, "energy_eV": {"RPBE": 0.75, "rev-vdW-DF2": 4.04, "HSE06": 3.03}, "methods_on_the_sign": "they agree", "bonds_cut": {"Hf–O": 5, "Hf–Cl": 5}, "net_bonds_gained_by_the_rest": {"O–H": 1, "Hf–O": 1, "N–H": -1, "Hf–Cl": -1}, "its_ligands": "It had 2 of its 4 ligands, but by the net change it left 1 of those behind, and took 3 from other atoms.", "atoms_tried": 5, "largest_move_of_the_rest_Å": 4.31}, {"leaves_as": "H₂O(g)", "its_unpaired_electrons_in_r²SCAN+rVV10": 0, "energy_eV": {"RPBE": 1.07, "rev-vdW-DF2": 1.53, "HSE06": 1.58}, "methods_on_the_sign": "they agree", "bonds_cut": {"Hf–O": 2, "O–H": 1}, "net_bonds_gained_by_the_rest": {"Hf–O": 1, "Hf–Cl": 1}, "its_ligands": "It had 1 of its 2 ligands, and took 1 from other atoms.", "atoms_tried": 8, "largest_move_of_the_rest_Å": 1.15}]}, "the_modified_layer": {"about": "All in r²SCAN+rVV10, as means over each group. For the surface's own atoms, two numbers are the values before and after the modification. Bonds are judged by distance. A back bond joins two of the starting surface's atoms, other than H and terminal groups, and counts as broken once it's 25% longer or another atom has gone into it. ICOHP (more negative for a stronger covalent bond, and not a bond energy) and the bond order ICOBI come from our DFT code's own, still provisional projection, and compare only between bonds of the same elements. Bader's charges are left out where their basins are in doubt. Löwdin's depend on the projection, and show only trends.", "added_atoms": [{"atoms": "4 Cl, bonded to 2 Hf", "height_over_those_Å": 1.9, "Bader_charge_e": -0.7, "Löwdin_charge_e": -0.35, "Cl–Hf": {"length_Å": 2.636, "range_Å": [2.6, 2.76], "ICOHP_eV": -2.95, "ICOBI": 0.43}}, {"atoms": "1 Cl, held by hydrogen bonds alone", "Bader_charge_e": -0.78, "Löwdin_charge_e": -0.66}, {"atoms": "1 Cl, bonded to 1 Hf", "height_over_those_Å": 2.37, "Bader_charge_e": -0.74, "Löwdin_charge_e": -0.5, "Cl–Hf": {"length_Å": 2.729, "ICOHP_eV": -2.59, "ICOBI": 0.41}}, {"atoms": "5 H, bonded to 1 N", "height_over_those_Å": 0.16, "Bader_charge_e": 0.43, "Löwdin_charge_e": 0.33, "H–N": {"length_Å": 1.031, "range_Å": [1.01, 1.09], "ICOHP_eV": -8.65, "ICOBI": 0.81}}, {"atoms": "1 H, bonded to 1 O", "height_over_those_Å": 0.88, "Bader_charge_e": 0.62, "Löwdin_charge_e": 0.37, "H–O": {"length_Å": 0.977, "ICOHP_eV": -9.0, "ICOBI": 0.71}}], "lowest_and_highest_added_atom_over_the_starting_top_Å": [-0.45, 2.17], "mean_distance_to_the_nearest_like_added_atom_Å": {"Cl": 3.55, "H": 3.11}, "the_surface's_atoms": [{"atoms": "7 Hf, bonded to 1 Cl of the added atoms", "rise_Å": -0.02, "Bader_charge_e": [2.68, 2.69], "change_of_Löwdin_charge_e": -0.05, "back_bonds_an_atom": {"before": 6.6, "kept": 6.0, "broken": 0.6}, "kept_back_bonds": {"to": "N, O", "length_Å": [2.134, 2.133], "ICOHP_eV": [-4.66, -4.65], "ICOBI": [0.571, 0.556]}}, {"atoms": "1 Hf, bonded to 2 Cl of the added atoms", "rise_Å": 0.1, "Bader_charge_e": [2.66, 2.66], "change_of_Löwdin_charge_e": -0.07, "back_bonds_an_atom": {"before": 6.0, "kept": 5.0, "broken": 1.0}, "kept_back_bonds": {"to": "O", "length_Å": [2.086, 2.104], "ICOHP_eV": [-5.11, -4.89], "ICOBI": [0.628, 0.6]}}, {"atoms": "3 N, bonded to 1 H of the added atoms", "rise_Å": 0.89, "Bader_charge_e": [-1.33, -1.16], "change_of_Löwdin_charge_e": 0.13, "back_bonds_an_atom": {"before": 2.0, "kept": 1.0, "broken": 1.0}, "kept_back_bonds": {"to": "Hf", "length_Å": [2.2, 2.354], "ICOHP_eV": [-4.45, -3.23], "ICOBI": [0.584, 0.424]}}, {"atoms": "1 lifted N, bonded to 2 H of the added atoms", "rise_Å": 2.44, "Bader_charge_e": [-1.33, -1.12], "change_of_Löwdin_charge_e": 0.28, "back_bonds_an_atom": {"before": 2.0, "kept": 0.0, "broken": 2.0}}, {"atoms": "1 O, bonded to 1 H of the added atoms", "rise_Å": -0.08, "Bader_charge_e": [-1.29, -1.31], "change_of_Löwdin_charge_e": 0.05, "back_bonds_an_atom": {"before": 2.0, "kept": 2.0}, "kept_back_bonds": {"to": "Hf", "length_Å": [1.999, 2.073], "ICOHP_eV": [-6.4, -4.98], "ICOBI": [0.838, 0.573]}}], "broken_back_bonds_in_the_cell": 5, "held_by_hydrogen_bonds_alone": {"NH₄⁺": 1, "Cl⁻": 1}}, "levels_eV": {"about": "The edges are the highest filled and lowest empty levels on the mesh, from the vacuum over the top face. The whole slab's are often states of its untreated back, so the upper half's take only levels with a third or more of their weight above about the starting slab's middle, and can jump by 1 eV or more as a level crosses that share. They are a thin slab's, which may be surface states, and aren't the bulk's ionisation energy or electron affinity.", "edges": {"r²SCAN+rVV10": {"before": {"whole_slab": [-5.9, -1.74], "upper_half": [-5.93, -1.74]}, "after": {"whole_slab": [-6.2, -2.69], "upper_half": [-6.2, -2.69]}}, "HSE06": {"before": {"whole_slab": [-6.57, -1.32], "upper_half": [-6.6, -1.32]}, "after": {"whole_slab": [-6.8, -2.29], "upper_half": [-6.8, -2.29]}}}, "rise_of_the_vacuum_level_over_the_held_atoms'_potential": {"RPBE": 0.87, "rev-vdW-DF2": 0.81, "HSE06": 0.87}}, "other_structures": {"others_that_r²SCAN+rVV10_relaxed_to_within_0.01_to_0.2_eV_a_cell": 4, "some_with_other_sites_or_bonds (which needn't be the next lowest)": [{"r²SCAN+rVV10_energy_above_this_one_eV_a_cell": 0.16, "added_atoms": "5 H bonded to 1 N; 4 Cl bonded to 1 Hf; 2 Cl bonded to 2 Hf; 1 H bonded to 1 O. Broken bonds of the surface's own: 6."}, {"r²SCAN+rVV10_energy_above_this_one_eV_a_cell": 2.32, "added_atoms": "4 Cl bonded to 1 Hf; 4 H bonded to 1 O; 2 Cl bonded to 1 H; 2 H bonded to 1 Cl. Broken bonds of the surface's own: 0."}]}, "structure": {"about": "Relaxed in r²SCAN+rVV10, in Cartesian Å, and without its 84 deepest atoms.", "cell": [[10.179, 0.0, 0.0], [0.0, 10.368, 0.0], [0.0, 0.0, 32.0]], "added": ["H 1.95 6.73 16.54", "Cl 0.36 3.67 16.39", "H 1.59 5.07 16.18", "Cl 4.97 6.15 14.70", "H 10.11 1.92 14.63", "H 5.19 1.77 14.52", "H 0.39 6.55 14.27", "Cl 8.08 8.88 14.10", "Cl 2.96 8.87 14.07", "Cl 3.01 3.59 13.93", "H 6.87 6.32 13.93", "Cl 8.03 3.61 13.92"], "others": ["H 3.21 5.71 16.22", "N 2.24 5.93 16.00", "H 8.87 0.99 15.06", "H 9.84 5.27 15.02", "H 3.77 1.15 15.02", "H 2.25 6.16 14.99", "H 5.10 0.18 14.93", "H 0.17 0.33 14.90", "H 9.05 6.72 14.83", "N 9.70 0.99 14.48", "N 4.60 0.94 14.48", "N 9.68 6.07 14.39", "H 5.87 4.54 13.41", "O 2.18 6.34 13.12", "O 2.12 1.10 13.11", "O 7.21 1.09 13.10", "O 7.30 6.39 13.06", "H 1.47 0.34 12.99", "H 6.56 0.34 12.98", "H 1.19 5.11 12.84", "O 5.57 4.26 12.54", "O 5.60 9.53 12.53", "O 0.53 9.53 12.49", "O 0.57 4.40 12.47", "Hf 9.04 0.21 12.35", "Hf 3.91 0.20 12.34", "Hf 3.80 5.48 12.32", "Hf 8.92 5.42 12.28", "Hf 1.63 7.95 11.93", "Hf 6.67 8.02 11.89", "Hf 1.67 2.72 11.87", "Hf 6.76 2.70 11.84", "O 10.07 1.80 11.65", "O 10.07 6.93 11.63", "O 4.99 1.73 11.61", "O 4.98 6.92 11.60", "O 8.27 9.13 11.00", "O 3.20 9.12 10.99", "O 3.20 3.96 10.97", "O 8.31 3.92 10.94", "O 7.82 6.43 10.63", "O 2.73 1.27 10.63", "O 2.72 6.45 10.62", "O 7.84 1.26 10.61"]}, "run_times": ["r²SCAN+rVV10 relaxation of the starting surface in our DFT code, with other functionals' single points (128 atoms): 1,377 s on 16 vCPUs (AMD EPYC).", "r²SCAN+rVV10 relaxations of a gas in our DFT code, with other functionals' single points, 3 runs (2 to 5 atoms): 191 to 800 s each on 8 vCPUs (AMD EPYC).", "r²SCAN+rVV10 relaxations with the treatment undone, in our DFT code (128 atoms): 644 s on 16 vCPUs (Intel Xeon).", "HSE06 single points in our DFT code, from r²SCAN+rVV10's states (128 atoms): 53 s on one H200.", "basin hopping on the learned potentials PET-MAD-XS and PET-MAD-S (1.6), 2 runs (140 atoms): 3,663 to 4,521 s each on 16 vCPUs (AMD EPYC).", "random changes to structures, with no calculation, 2 runs: 8 s each on 4 vCPUs (AMD EPYC).", "relaxations with a learned potential, and not DFT, 3 runs (140 atoms): 2 to 46 s each on one shared H100.", "r²SCAN+rVV10 relaxations of a coverage's candidates in our DFT code, with other functionals' single points (140 atoms): 6,039 s on 16 vCPUs (Intel Xeon).", "r²SCAN+rVV10 relaxations of the surfaces that products leave behind, in our DFT code, with other functionals' single points (135 atoms): 1,852 s on 16 vCPUs (AMD EPYC).", "HSE06 single points in our DFT code, from r²SCAN+rVV10's states (137 atoms): 4,692 s on 32 vCPUs (Intel Xeon)."]}